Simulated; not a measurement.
{"formula": "Ba3PdTe2O9", "space_group": "P-3m1", "property": "relaxed structure and formation energy", "method": {"name": "r²SCAN", "program": "dft", "known_error": "On oxides and halides in our tests, it missed measured formation enthalpies by 0.07 eV per atom and volumes by 1% on average. Its competing phases and elements may have used any of our builds. Put on one zero, their energies agreed within 0.13 meV per atom in nine of ten, but about one magnetic run in fifty ended in another state."}, "notes": ["A learned potential took the relaxation's first steps, and DFT finished it. No distortion of lower symmetry was looked for, except any that an order of spins or orbitals brings, so the crystal may be unstable against one.", "The values with spin–orbit coupling rest on a further run, with no atom moved and the spins started along c. All the others leave it out.", "The hull is built from a list of measured and predicted phases of these elements, in the same method. Most of those were relaxed by a learned potential and then loosely by DFT, which in a few left the potential's cell as it was.", "In our tests the cohesive energies of 22 transition metals missed by 0.4 eV per atom on average, and a compound carries its elements' errors in proportion.", "A label such as Ba1 counts that element's sites, in the structure's order.", "The formation energy is relative to bcc Ba, fcc Pd (ferromagnetic in r²SCAN, unlike the real metal; the moments lower that metal by about 10 meV per Pd atom), trigonal Te and O₂ molecules.", "Our list of phases has no other structure of this formula, so none was compared.", "Without a U, r²SCAN can turn an insulating oxide or halide with moments into a metal.", "r²SCAN can give a metal moments that are too large, or that the real one lacks, and can choose the wrong order."], "caution": "Some of these results are doubtful; see the notes after them.", "values": {"formation_energy_eV_per_atom": -1.919, "energy_above_hull_meV_per_atom": 94, "cohesive_energy_eV_per_atom": 4.61, "band_gap_eV": 0.0, "states_at_fermi_level_per_eV_per_atom": 0.03, "unenhanced_sommerfeld_coefficient_mJ_per_K2_per_mol_of_atoms": 0.07, "density_g_per_cm3": 6.86, "volume_Å3_per_atom": 14.8, "magnetic_order": "antiferromagnetic", "kind_of_order_is_decided_in_this_method": true, "net_moment_μB_per_formula_unit": 0.0, "formation_energy_with_spin_orbit_eV_per_atom": -1.91, "band_gap_with_spin_orbit_eV": 0.0, "states_at_fermi_level_with_spin_orbit_per_eV_per_atom": 0.03, "dimensions_of_bonding": 3, "is_polar": false, "nearest_neighbours_Å": {"Te–O": 1.95, "Pd–O": 2.23, "Ba–O": 2.95}, "neighbours": {"Ba1": "12 O (6 at 2.95 and 6 at 2.97 Å) [BaO₁₂ cuboctahedron]", "Ba2": "12 O (3 at 2.96, 6 at 2.97 and 3 at 3.01 Å) [BaO₁₂ cuboctahedron]", "Pd": "6 O at 2.23 Å [PdO₆ octahedron]", "Te": "6 O (3 at 1.95 and 3 at 2.13 Å) [TeO₆ octahedron]", "O1": "2 Te at 2.13 Å (180° apart) and 4 Ba (2 at 2.97 and 2 at 3.01 Å)", "O2": "1 Te at 1.95 Å, 1 Pd at 2.23 Å (Te–O–Pd 177°) and 4 Ba (1 at 2.95, 1 at 2.96 and 2 at 2.97 Å)"}, "shortest_distances_of_other_pairs_Å": {"Ba–Pd": 3.62}, "lowest_mixture_of_other_formulas": [{"formula": "Ba3Te2O9", "space_group": "P6_3/mmc", "share_of_atoms": 0.933, "formation_energy_eV_per_atom": -2.157, "structure_is_from": "the Materials Project"}, {"formula": "Pd", "share_of_atoms": 0.067}], "energy_above_that_mixture_meV_per_atom": 94}, "structure": {"cell": {"a": 5.93, "c": 7.288}, "sites": [["Ba", "1a", 0, 0, 0], ["Ba", "2d", "1/3", "2/3", 0.3394], ["Pd", "1b", 0, 0, 0.5], ["Te", "2d", "1/3", "2/3", 0.8271], ["O", "3e", 0.5, 0, 0], ["O", "6i", 0.1752, 0.8248, 0.6796]], "relaxed_in": "r²SCAN", "before_relaxation": {"source": "a calculated one from the Alexandria database", "space_group": "P-3m1", "cell": {"a": 5.984, "c": 7.368}, "sites": [["Ba", "1a", 0, 0, 0], ["Ba", "2d", "1/3", "2/3", 0.3396], ["Pd", "1b", 0, 0, 0.5], ["Te", "2d", "1/3", "2/3", 0.8265], ["O", "3e", 0.5, 0, 0], ["O", "6i", 0.1733, 0.8267, 0.678]]}}, "notes_on_the_results": {"notes": ["The states at the Fermi level are averaged over about 0.1 eV. Its bands overlap so little that this average may be what gives it most of them, so they and the Sommerfeld coefficient are only rough.", "Through its 12 O, Ba1 shares faces with 6 Ba, 2 Pd and 6 Te, and corners with 12 Ba. Through its 12 O, Ba2 shares faces with 6 Ba, 3 Pd and 5 Te, and corners with 12 Ba. Through its 6 O, Pd shares faces with 8 Ba, and corners with 6 Te. Through its 6 O, Te shares faces with 8 Ba, and corners with 3 Pd and 3 Te (Te–O–Te 180°).", "It has no gap, as the valence and conduction bands overlap, by at least 0.09 eV.", "With spin–orbit coupling it has no gap, as the valence and conduction bands overlap by at least 0.09 eV. Without it there is none, as they overlap by at least 0.09 eV. The two overlaps come from different k-points, so a change in them needn't all be the coupling's."]}, "run_times": {"relaxation_and_ground_state": ["The learned potential PET-MAD, first guess at the structure, which DFT may not use (15 atoms): 8 s on 4 vCPUs (Intel Xeon).", "r²SCAN single point, 3 runs (15 atoms): from 12 s (144 k-points, light settings) to 19 s (144 k-points, spin-polarised, light settings) on 4 vCPUs (AMD EPYC), summing to 45 s.", "r²SCAN single point, 5 runs (spin-polarised): from 12 s to 23 s (both of those: 30 atoms, 72 k-points, light settings) on 16 vCPUs (AMD EPYC), summing to 83 s.", "r²SCAN relaxation, 2 runs (spin-polarised): 18 s (15 atoms, 240 k-points, 6 steps) and 27 s (30 atoms, 144 k-points, 5 steps) on 16 vCPUs (AMD EPYC).", "r²SCAN single point with band energies, 3 runs (30 atoms, 144 k-points, spin-polarised): from 24 s (bands at 26 k-points) to 39 s (bands at 53 k-points) on 16 vCPUs (AMD EPYC), summing to 94 s.", "r²SCAN single point with density of states (30 atoms, 50 k-points, 400-point k-mesh for the density of states, spin-polarised): 30 s on 16 vCPUs (AMD EPYC).", "r²SCAN+SOC single point with density of states (30 atoms, 50 k-points, 400-point k-mesh for the density of states): 1.8 min on 16 vCPUs (AMD EPYC).", "r²SCAN+SOC single point with band energies (30 atoms, 50 k-points, bands at 11 k-points): 53 s on 16 vCPUs (AMD EPYC).", "Together these used 1.9 vCPU-hours."]}}